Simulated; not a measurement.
{"formula": "KSr2USe5", "space_group": "Immm", "property": "refractive index and optical absorption", "method": {"name": "r²SCAN+rVV10 by independent particles, moved to HSE06's gap, without excitons, local fields, phonons or spin–orbit coupling", "program": "dft", "known_error": "We have no test on magnets, and in our tests on 54 other crystals with direct gaps over 1.2 eV, it missed the refractive index measured below the gap by 3% on average."}, "notes": ["In a magnet one shift for all transitions is crude, and those within an ion's own shell, which colour many such crystals, are missing. With uranium, spin–orbit coupling could lower the edge by anything from almost nothing to about 1.2 eV, and no value from this spectrum is corrected for that. If p, d or f levels of uranium form a band edge, spin–orbit coupling mixes them, which can brighten a weak or forbidden transition, though not one that parity forbids, and can shrink the spread between polarisations. r²SCAN+rVV10 misplaces the f levels of uranium, so the transitions from or to them are unreliable.", "Spin–orbit coupling, which is left out, splits a partly filled f shell, and may change the gap and this spectrum markedly.", "The onsets share the error of HSE06's gap. We have no test on such magnets, and in our tests on four magnetic dioxides of actinides HSE06 missed the measured gap by 0.3 eV on average.", "The remaining notes are on the crystal's structure and ground state.", "A partly filled 5f shell has several states in r²SCAN, and a calculation can end in one that is up to 0.1 eV per atom above the lowest, with another gap and another ranking of the magnetic orders.", "The ground state's moments on uranium are the spins alone, without the orbital moments that spin–orbit coupling brings. The real moments on uranium, and their order, may be quite different, or they may vanish.", "r²SCAN puts the filled 5f levels of uranium too high and the empty ones too low, so the real gap may be much wider than r²SCAN's.", "With spin–orbit coupling a gap in r²SCAN+rVV10 is usually too narrow, so it needn't be nearer the real one than the gap without.", "r²SCAN+rVV10 can choose the wrong magnetic order, or give one to a crystal that really has none."], "caution": "Some of these results are doubtful; see the notes after them.", "values": {"refractive_index_at_long_wavelengths": 2.41, "electronic_permittivity": 5.8, "refractive_index_at_589_nm": 3.0, "refractive_index_at_589_nm_by_polarisation": {"along a": 2.9, "along b": 3.02, "along c": 3.09}, "birefringence_at_long_wavelengths": 0.106, "birefringence_at_589_nm": 0.191, "abbe_number": null, "onset_of_direct_absorption_at_1_per_μm_eV": 1.58, "onset_above_band_gap_eV": 0.13, "onset_of_direct_absorption_at_10_per_μm_eV": 2.18, "direct_absorption_at_589_nm_per_μm": 6.0, "efficiency_of_an_ideal_solar_cell_0.5_μm_thick_by_direct_absorption_percent": 26.1}, "structure": {"cell": {"a": 5.288, "b": 7.61, "c": 14.804}, "sites": [["K", "2a", 0, 0, 0], ["Sr", "4j", 0.5, 0, 0.2917], ["U", "2c", 0.5, 0.5, 0], ["Se", "2d", 0.5, 0, 0.5], ["Se", "8l", 0, 0.2414, 0.3638]], "relaxed_in": "r²SCAN+rVV10", "starting_structure": "a calculated one from the Alexandria database"}, "ground_state": {"method": "r²SCAN+rVV10", "program": "dft", "energy_above_hull_meV_per_atom": 115, "magnetic_order": "antiferromagnetic", "kind_of_order_is_decided_in_this_method": false}, "notes_on_the_results": {"notes": ["Every transition is moved up by 0.65 eV, which makes the least direct gap 1.46 eV, as in HSE06. That is also its band gap, to within 0.02 eV.", "The transition across r²SCAN+rVV10's least direct gap is forbidden or nearly so: its Kane energy 2|p|²/m is under 0.01 eV. The first transition at that point whose mean Kane energy is 1 eV or more lies 2.90 eV higher.", "Some polarisation reaches 1 per μm at 1.53 eV, and at 1.75 eV all of them do, a spread of 0.22 eV. By axis, it is first reached at 1.71 eV along a, 1.53 eV along b and 1.75 eV along c.", "Up to 8 eV, the mean ε₂, smoothed by 0.1 eV, has peaks of 3.8 at 2.7 eV and 6.0 at 5.1 eV.", "Light of 589 nm lies above the direct gap, so the index there is the real part of a complex one, which we haven't tested and which can change fast with the wavelength. The mean index doesn't rise from 656 nm to 486, where it is 2.72 and 2.66, so it has no Abbe number.", "Sunlight (AM1.5G) offers 30.7 mA/cm² above the band gap of 1.45 eV, of which a film 500 nm thick on a mirror, with no reflection at its front, absorbs 24.7. With only the radiative loss of a perfect absorber with that gap, a film's efficiency would be 26.1%.", "The order of its spins splits polarisations that the given structure makes alike, so the spread of the onsets is unsure, and the birefringence may owe something to that order.", "The remaining notes are on the crystal's structure and ground state.", "The magnetic order is undecided, since the states that were compared may fill their orbitals differently."]}, "run_times": {"this_property": ["HSE06 single point with band energies, 2 runs (18 atoms, 18 k-points, bands at 6 k-points, spin-polarised): 5.4 to 10 min each on 32 vCPUs.", "PBEsol+U single point, 2 runs (18 atoms, 5 k-points, spin-polarised): 7 to 10 s each on 4 vCPUs (AMD EPYC).", "PBEsol+U search for the lowest filling of the orbitals (18 atoms, 5 k-points, spin-polarised, light settings): 11 s on 4 vCPUs (AMD EPYC).", "r²SCAN+rVV10 single point with independent-particle optics, 2 runs (18 atoms, 64 k-points, spin-polarised): 46 s (1 k-point for the optics, 74 empty bands) and 39 min (147 empty bands, k·p interpolation between the k-points) on 16 vCPUs (AMD EPYC).", "Together these used 19 vCPU-hours."]}}